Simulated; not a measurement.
{"formula": "Ta2CuSi", "space_group": "Amm2", "property": "orbital make-up of the electronic states", "method": {"name": "r²SCAN, with Löwdin's projections of the states", "program": "our DFT code", "known_error": "In our tests on 61 crystals, our DFT code and VASP agreed within 0.05 eV on a centre and 1 point on a share nine times in ten, but another choice of orbitals often changes a share by 10 to 60% of itself, and typically moves a centre by 0.1 eV, or by 0.3 for an early metal's d and 0.7 for a metal's p."}, "notes": ["Our DFT code projects the states on free atoms' orbitals, made orthogonal by Löwdin's method, and our own script averages over energy, so counts and shares are approximate.", "A shell's centre is the mean energy of the middle 80% of its filled states, over all its element's atoms, and its marks are the means around their 10% and 90% points. Its count includes its share of the bonds, so a formally empty shell has one too.", "Energies are from the Fermi level, and states are counted down to −12 eV, or −17 for Ta 5d and Si 3p. A shell may have gaps between its marks, so its centre is a mean and needn't be a level. Weight in a distant band can pull a mark far out, and the centre too.", "Densities of states are of both spins, and are converged to about 5%, except beside narrow peaks and in dips. Those at the Fermi level are averaged over about 0.1 eV, so beside a steep edge they take in its tail.", "The rest of the states lies in shells that aren't named, such as most elements' outer s, or in no orbital, as between the atoms. Most metals' empty p shells aren't projected on, so their neighbours' counts and shares take in part of that weight.", "These states are calculated without spin–orbit coupling, which would split Ta 5d."], "values": {"filled_shells": {"Ta 5d": {"electrons_per_atom": 4.2, "centre_eV": -2.4, "lower_mark_eV": -5.8, "upper_mark_eV": -0.5}, "Cu 3d": {"electrons_per_atom": 9.6, "centre_eV": -4.12, "lower_mark_eV": -5.1, "upper_mark_eV": -2.5}, "Si 3p": {"electrons_per_atom": 3.1, "centre_eV": -3.99, "lower_mark_eV": -6.6, "upper_mark_eV": -1.4}}, "states_at_the_fermi_level_per_eV_per_atom": 0.39, "mean_states_per_eV_per_atom_in_ranges_from_the_fermi_level": {"−1.5 to 0 eV": 0.74, "−0.3 to 0 eV": 0.44, "0 to 0.3 eV": 0.36, "0 to 1.5 eV": 0.33}, "shares_at_the_fermi_level_percent": {"Ta 5d": 80, "Cu 3d": 9, "Si 3p": 4, "the rest": 7}, "states_at_the_fermi_level_per_eV_per_atom_of_its_element": {"Ta 5d": 0.63, "Cu 3d": 0.13, "Si 3p": 0.064}}, "structure": {"cell": {"a": 3.609, "b": 3.435, "c": 9.662}, "sites": [["Ta", "2a", 0, 0, 0], ["Ta", "2b", 0.5, 0, 0.3153], ["Cu", "2a", 0, 0, 0.7296], ["Si", "2b", 0.5, 0, 0.5888]], "relaxed_in": "r²SCAN", "starting_structure": "a calculated one from the Alexandria database"}, "ground_state": {"method": "r²SCAN", "program": "our DFT code", "energy_above_hull_meV_per_atom": 91, "magnetic_order": "none"}, "notes_on_the_results": {"notes": ["Within 1.5 eV of the Fermi level the density of states, per eV and atom and averaged over about 0.1 eV, is highest (1.07) at −1.30 eV. Within 1.5 eV of the Fermi level it is lowest (0.22) at +0.80 eV."]}, "run_times": {"this_property": ["Our DFT code, r²SCAN single point with density of states (4 atoms, 1,210 k-points, 7,200-point k-mesh for the density of states): 16 s on 16 vCPUs (AMD EPYC)."]}}